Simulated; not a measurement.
{"formula": "Li8Nd7Ge10", "space_group": "Cmmm", "property": "electric field gradients and quadrupole couplings", "method": {"name": "r²SCAN", "program": "our DFT code", "known_error": "In our tests on 74 crystals, 83 quadrupole couplings of various elements lay typically 10% from the measured ones, and within 25% four times in five, though small ones can be far off."}, "notes": ["The gradients are for atoms at rest. Vzz is the tensor's principal value of largest size. A coupling is the size of eQVzz/h, for the isotope's tabulated quadrupole moment Q (Stone, IAEA, INDC(NDS)-0833, 2021). A site's number counts its element's sites in the structure's order.", "In our tests on five metals of lanthanides with 4f in the core, each relaxed in both codes, our DFT code's and VASP's gradients at atoms other than the lanthanide and Pt differed by up to a quarter, and small ones and their asymmetries by more.", "Any hyperfine field from the 4f moments of Nd is left out.", "The remaining notes are on the crystal's structure and ground state.", "Nd is calculated as trivalent, with its 4f electrons held in the core, so their moment and levels are left out. Its PAW file is pslibrary's, regenerated with an added f projector that was set by agreement with VASP."], "structure": {"cell": {"a": 6.894, "b": 33.477, "c": 4.429}, "sites": [["Li", "8p", 0.1882, 0.3568, 0], ["Li", "8q", 0.1904, 0.0753, 0.5], ["Nd", "2a", 0, 0, 0], ["Nd", "4i", 0, 0.4423, 0], ["Nd", "4j", 0, 0.1608, 0.5], ["Nd", "4j", 0, 0.2795, 0.5], ["Ge", "4h", 0.3163, 0, 0.5], ["Ge", "4i", 0, 0.0938, 0], ["Ge", "4j", 0, 0.3733, 0.5], ["Ge", "8p", 0.1818, 0.2156, 0]], "relaxed_in": "r²SCAN", "starting_structure": "a measured one from the Crystallography Open Database"}, "values": {"sites": {"Li1": {"Vzz_1e21_V_per_m2": -0.06, "asymmetry": 0.52, "Vzz_axis": "along c", "isotope": "7Li", "quadrupole_coupling_size_MHz": 0.059, "highest_NQR_line_MHz": 0.031}, "Li2": {"Vzz_1e21_V_per_m2": 0.05, "asymmetry": 0.26, "Vzz_axis": "at 21° to its shortest bond (to Li)", "isotope": "7Li", "quadrupole_coupling_size_MHz": 0.049, "highest_NQR_line_MHz": 0.025}, "Nd1": {"Vzz_1e21_V_per_m2": null}, "Nd2": {"Vzz_1e21_V_per_m2": null}, "Nd3": {"Vzz_1e21_V_per_m2": null}, "Nd4": {"Vzz_1e21_V_per_m2": null}, "Ge1": {"Vzz_1e21_V_per_m2": 8.64, "asymmetry": 0.02, "isotope": "73Ge", "quadrupole_coupling_size_MHz": 41.0, "highest_NQR_line_MHz": 6.83}, "Ge2": {"Vzz_1e21_V_per_m2": 7.73, "asymmetry": 0.19, "isotope": "73Ge", "quadrupole_coupling_size_MHz": 36.6, "highest_NQR_line_MHz": 6.09}, "Ge3": {"Vzz_1e21_V_per_m2": 7.7, "asymmetry": 0.16, "isotope": "73Ge", "quadrupole_coupling_size_MHz": 36.5, "highest_NQR_line_MHz": 6.07}, "Ge4": {"Vzz_1e21_V_per_m2": -7.51, "asymmetry": 0.76, "isotope": "73Ge", "quadrupole_coupling_size_MHz": 35.6, "highest_NQR_line_MHz": 5.64}}}, "ground_state": {"method": "r²SCAN", "program": "our DFT code", "energy_above_hull_meV_per_atom": 0, "magnetic_order_without_4f_moments": "none"}, "notes_on_the_results": {"notes": ["In 10²¹ V/m², Vzz comes out as +8.57 (asymmetry 0.17) at Nd1, +9.29 (asymmetry 0.10) at Nd2, +7.91 (asymmetry 0.48) at Nd3 and +5.67 (asymmetry 0.40) at Nd4. That isn't given as a value, since the 4f electrons are frozen as a round shell, which leaves out their own gradient.", "At Ge1, Ge2, Ge3 and Ge4, a coarser mesh of k-points may change the gradient by up to a quarter, or by 0.04 × 10²¹ V/m² where it is small."]}, "run_times": {"this_property": ["Our DFT code, r²SCAN single point with electric field gradients, 2 runs (25 atoms): 16 s (100 k-points) and 33 s (192 k-points) on 16 vCPUs (AMD EPYC)."]}}